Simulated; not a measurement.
{"material": "amorphous Sb₂₈Se₅₂S₂₀", "nominal_atomic_percent": {"S": 20.0, "Sb": 28.0, "Se": 52.0}, "how_its_cells_were_made": "A learned potential (a NEP) cooled 6 melts of about 100 atoms (starting temperature 1200 K) at 0.7 K/ps, under 0.3 GPa, and another, PET-MAD, annealed them. VASP, in r²SCAN+rVV10 without spin, then relaxed each glass's atoms and volume at 0 K. The melts were cooled under a load, which was chosen to bring six trial glasses near their measured densities. So fast a quench leaves more disorder than a real glass has, and the composition may really crystallise or unmix.", "cell": "Number 2 of 6. One cell's values scatter about the glass's.", "atoms_in_the_cell": {"S": 20, "Sb": 28, "Se": 52}, "structure": {"method": "A learned potential's quench, last relaxed in r²SCAN+rVV10 by our DFT code.", "cubic_cell_side_angstrom": 14.3, "positions_angstrom": {"S": [[4.07, 13.58, 5.14], [0.38, 5.55, 3.55], [3.65, 8.75, 11.24], [6.78, 12.1, 3.26], [9.38, 8.79, 13.79], [8.93, 1.19, 12.39], [10.64, 6.46, 1.63], [11.71, 7.52, 9.95], [3.17, 7.5, 8.24], [6.42, 13.27, 14.1], [3.72, 11.19, 13.56], [11.05, 10.79, 12.39], [0.7, 4.86, 7.11], [4.41, 9.97, 4.61], [10.42, 5.5, 3.38], [7.92, 4.07, 0.68], [12.48, 13.85, 13.24], [6.54, 7.79, 9.17], [9.35, 6.6, 6.84], [4.61, 4.19, 7.92]], "Sb": [[5.89, 11.74, 5.51], [0.39, 9.01, 8.32], [1.39, 10.39, 14.16], [11.85, 10.98, 5.7], [5.6, 1.65, 5.57], [7.19, 1.31, 14.16], [8.73, 12.52, 13.65], [10.88, 1.37, 13.93], [5.25, 4.39, 14.1], [7.22, 5.24, 7.52], [3.52, 5.44, 6.22], [12.28, 12.49, 11.06], [4.66, 11.14, 2.41], [1.0, 3.2, 4.35], [8.62, 8.0, 5.02], [6.96, 12.07, 9.25], [12.92, 12.66, 1.44], [9.54, 9.55, 10.93], [2.29, 1.22, 11.38], [4.49, 6.68, 10.17], [7.7, 3.83, 3.38], [13.83, 9.14, 2.83], [10.29, 0.92, 8.18], [1.71, 12.26, 9.89], [8.46, 6.48, 0.14], [4.94, 9.06, 13.26], [13.53, 6.26, 5.59], [5.29, 8.74, 7.27]], "Se": [[6.67, 7.81, 1.94], [10.47, 4.26, 9.42], [12.12, 2.99, 6.14], [13.31, 6.73, 14.11], [12.77, 9.99, 0.66], [7.92, 3.11, 6.1], [14.17, 4.51, 0.32], [6.49, 1.53, 3.14], [13.85, 11.51, 4.02], [4.73, 6.61, 2.15], [0.24, 7.42, 12.25], [3.15, 13.2, 3.14], [0.32, 0.17, 9.97], [1.09, 12.85, 0.64], [0.82, 8.3, 5.83], [11.48, 2.19, 10.11], [4.66, 11.43, 8.04], [0.84, 11.44, 7.56], [10.39, 11.24, 8.92], [12.97, 0.43, 5.35], [11.03, 8.93, 4.28], [10.26, 5.85, 12.55], [3.15, 1.0, 8.93], [5.51, 1.28, 9.06], [13.77, 3.24, 12.73], [6.44, 6.26, 12.67], [0.98, 1.99, 2.02], [12.27, 13.69, 7.51], [1.22, 3.57, 11.1], [9.67, 14.23, 1.39], [13.56, 3.32, 7.9], [9.6, 13.28, 9.96], [5.97, 6.46, 5.52], [0.87, 0.43, 5.71], [3.15, 7.19, 0.3], [13.13, 1.15, 2.39], [7.25, 10.76, 11.55], [13.46, 6.29, 10.49], [10.27, 3.27, 3.13], [2.06, 9.48, 2.27], [5.98, 13.96, 10.7], [8.57, 10.35, 0.89], [0.04, 10.85, 11.29], [7.8, 9.97, 6.61], [5.38, 2.36, 12.5], [8.8, 4.87, 10.91], [3.61, 3.51, 4.23], [9.23, 14.15, 4.97], [12.07, 8.53, 7.97], [7.44, 13.88, 6.58], [9.89, 12.03, 4.29], [2.96, 5.38, 13.07]]}}, "density": {"method": "The volume that VASP's r²SCAN+rVV10 gave after the learned potential's quench.", "known_error": "It was about 4% under the measured density in 32 chalcogenide glasses and films.", "g_per_cm3": 4.63}, "thermal_conductivity": {"method": "Calculated by the harmonic theory of Allen and Feldman, in r²SCAN+rVV10 without spin, by our plane-wave PAW DFT code. That relaxed the cell's atoms again at its volume, to 0.003 eV/Å, and found its force constants by perturbation theory, at 300 eV and Γ. They were interpolated to 4×4×4 wavevectors. The long-ranged forces of the Born charges are left out in this cell, where the filled and empty levels at that k-point, which may be a defect's, lie within 0.5 eV, and the levels there are smeared by 0.05 eV. A mode's diffusivity sums its couplings to the others by the heat flux, and we gave that sum's delta function a Gaussian's standard deviation of 0.37 meV, which is four spacings of the lower half of the modes. The modes have Bose–Einstein statistics, and the structure is frozen at every temperature. Anharmonicity, the long free paths of sound waves, any electrons' heat and a film's interfaces are left out.", "known_error": "It usually reads low, and it failed its check on changes. For about 35 chalcogenide glasses and films at room temperature, it gave a median of about 0.75 of the measured value, and 0.6 to 1.15 for eight in ten. Most bulk selenides read about 0.7, as did Ge₂Sb₂Te₅, the best-measured film, while one laboratory's films and two Te-rich glasses mostly read high. It followed the changes among bulk Ge–Ga–Se glasses, but among like tellurides it did worse than assuming none. Other temperatures are unchecked, and many such glasses soften or crystallise below 600 K.", "at_300_k_w_per_m_k": 0.168, "along_x_y_and_z_at_300_k_w_per_m_k": [0.154, 0.201, 0.148], "by_temperature_w_per_m_k": {"100 K": 0.152, "150 K": 0.161, "200 K": 0.165, "250 K": 0.167, "300 K": 0.168, "400 K": 0.169, "500 K": 0.169, "600 K": 0.17}}, "run_times": ["r²SCAN+rVV10 relaxation, perturbation theory and Allen–Feldman sums in our DFT code (100 atoms): 969 s on 16 vCPUs (AMD EPYC)."]}